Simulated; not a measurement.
{"formula": "TiVCrFe", "space_group": "P4mm", "property": "relaxed structure and formation energy", "method": {"name": "r²SCAN", "program": "dft", "known_error": "On magnetic metals in our tests, it missed measured formation enthalpies by 0.08 eV per atom and volumes by 2% on average. Its competing phases and elements may have used any of our builds. Put on one zero, their energies agreed within 0.13 meV per atom in nine of ten, but about one magnetic run in fifty ended in another state."}, "notes": ["A learned potential took the relaxation's first steps, and DFT finished it. No distortion of lower symmetry was looked for, except any that an order of spins or orbitals brings, so the crystal may be unstable against one.", "The hull is built from a list of measured and predicted phases of these elements, in the same method. Most of those were relaxed by a learned potential and then loosely by DFT, which in a few left the potential's cell as it was.", "In our tests the cohesive energies of 22 transition metals missed by 0.4 eV per atom on average, and a compound carries its elements' errors in proportion.", "The states at the Fermi level are averaged over about 0.1 eV.", "Our list of phases has no other structure of this formula, so none was compared.", "r²SCAN puts the magnetic metals Cr, Fe and Co too low in energy beside many of their compounds, so one that has been made can seem unstable, most of all where that element is among its competing phases. In our tests, the formation energies of CoSb, Co₂P, Zr₂Co, HfCo₂, FeGe, FeSi and Cr₃Si lay about 0.1 to 0.2 eV per atom above measured ones, but those of Pt's alloys with Cr or Fe (CrPt₃, FePt, FePt₃ and Fe₃Pt) lay about as far below.", "r²SCAN can give a metal moments that are too large, or that the real one lacks, and can choose the wrong order."], "structure": {"cell": {"a": 2.979, "c": 5.974}, "sites": [["Ti", "1a", 0, 0, 0], ["V", "1a", 0, 0, 0.4966], ["Cr", "1b", 0.5, 0.5, 0.7372], ["Fe", "1b", 0.5, 0.5, 0.2605]], "relaxed_in": "r²SCAN", "before_relaxation": {"source": "a calculated one from the Alexandria database", "space_group": "P4mm", "cell": {"a": 2.926, "c": 5.916}, "sites": [["Ti", "1a", 0, 0, 0], ["V", "1a", 0, 0, 0.4994], ["Cr", "1b", 0.5, 0.5, 0.7374], ["Fe", "1b", 0.5, 0.5, 0.2573]]}}, "values": {"formation_energy_eV_per_atom": -0.059, "energy_above_hull_meV_per_atom": 56, "cohesive_energy_eV_per_atom": 4.44, "band_gap_eV": 0.0, "states_at_fermi_level_per_eV_per_atom": 0.68, "unenhanced_sommerfeld_coefficient_mJ_per_K2_per_mol_of_atoms": 1.6, "density_g_per_cm3": 6.47, "volume_Å3_per_atom": 13.25, "magnetic_order": "ferrimagnetic", "kind_of_order_is_decided_in_this_method": true, "net_moment_μB_per_formula_unit": 1.17, "dimensions_of_bonding": 3, "is_polar": true, "nearest_neighbours_Å": {"V–Fe": 2.54, "V–Cr": 2.55, "Ti–Fe": 2.62}, "neighbours": {"Ti": "4 Fe at 2.62 Å, 4 Cr at 2.63 Å, 2 V at 2.97 and 3.01 Å and 4 Ti at 2.98 Å", "V": "4 Fe at 2.54 Å, 4 Cr at 2.55 Å, 2 Ti at 2.97 and 3.01 Å and 4 V at 2.98 Å", "Cr": "4 V at 2.55 Å, 4 Ti at 2.63 Å, 1 Fe at 2.85 Å and 4 Cr at 2.98 Å", "Fe": "4 V at 2.54 Å, 4 Ti at 2.62 Å, 1 Cr at 2.85 Å and 4 Fe at 2.98 Å"}, "lowest_mixture_of_other_formulas": [{"formula": "TiFe", "space_group": "Pm-3m", "share_of_atoms": 0.474, "formation_energy_eV_per_atom": -0.228, "structure_is_from": "the Materials Project"}, {"formula": "Cr", "share_of_atoms": 0.25}, {"formula": "V17Fe", "space_group": "Cmmm", "share_of_atoms": 0.237, "formation_energy_eV_per_atom": -0.027, "structure_is_from": "our own calculations"}, {"formula": "TiV2", "space_group": "I4/mmm", "share_of_atoms": 0.04, "formation_energy_eV_per_atom": -0.016, "structure_is_from": "Alexandria"}], "energy_above_that_mixture_meV_per_atom": 56}, "notes_on_the_results": {"notes": ["The formation energy is relative to ω-Ti (lower in r²SCAN than its usual form), bcc V, antiferromagnetic bcc Cr and ferromagnetic bcc Fe."]}, "run_times": {"relaxation_and_ground_state": ["The learned potential PET-OMat, first guess at the structure, which DFT may not use (4 atoms): 11 s on 4 vCPUs (Intel Xeon).", "r²SCAN single point, 5 runs (spin-polarised): from 30 s (4 atoms, 192 k-points) to 5.8 min (8 atoms, 400 k-points, light settings) on 4 vCPUs (Intel Xeon), summing to 14 min.", "r²SCAN relaxation (4 atoms, 810 k-points, spin-polarised, 6 steps): 35 s on 4 vCPUs (Intel Xeon).", "r²SCAN relaxation, 3 runs (spin-polarised): from 12 s (8 atoms, 392 k-points, 6 steps) to 50 s (4 atoms, 3,872 k-points, 6 steps) on 16 vCPUs, summing to 81 s.", "r²SCAN single point, 16 runs: from 13 s (4 atoms, 800 k-points, light settings) to 2.0 min (8 atoms, 400 k-points, spin-polarised, light settings) on 4 vCPUs (Intel Xeon), summing to 10 min.", "r²SCAN single point, 5 runs (8 atoms, spin-polarised): from 9 s to 46 s (both of those: 400 k-points, light settings) on 16 vCPUs, summing to 98 s.", "r²SCAN single point with band energies (4 atoms, 3,872 k-points, bands at 364 k-points, spin-polarised): 35 s on 16 vCPUs (Intel Xeon).", "Together these used 2.6 vCPU-hours."]}}